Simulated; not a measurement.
{"formula": "Sc(NO3)2(OH)·3H2O", "space_group": "P-1", "property": "refractive index and optical absorption", "method": {"name": "r²SCAN+rVV10 by independent particles, moved to HSE06's gap, without excitons, local fields, phonons or spin–orbit coupling", "program": "dft", "known_error": "In our tests on three crystals of molecules or rare-gas atoms the refractive index was 6 to 9% too high, partly because their relaxed cells are denser than the measured ones."}, "notes": ["Local fields, which are strong in a molecule or a molecular ion, would lower the index most along its bonds, and can halve the birefringence.", "The nitrate ion also absorbs light near 4.1 eV, by an excitation within the ion, which a band gap leaves out (in water at 303 nm: Holliman et al., 2017, Sci. Rep. 7, 11105).", "The onsets rest on HSE06's gap, which is too narrow in such crystals, and leave out excitons, which lower a real edge and so take back much of that error, or reverse it. In our two tests, that gap lay 0.3 and 0.4 eV above the measured edge of absorption.", "Coordinates of k are in the reciprocal axes of the conventional cell.", "The remaining notes are on the crystal's structure and ground state.", "In a crystal of molecules, the gap in r²SCAN+rVV10 was typically 35 to 45% narrower than by G₀W₀ in our tests."], "structure": {"cell": {"a": 7.529, "b": 7.319, "c": 8.027, "alpha": 73.95, "beta": 90.89, "gamma": 64.27}, "sites": [["Sc", "2i", 0.1954, 0.3569, 0.1585], ["N", "2i", 0.1607, 0.0686, 0.754], ["N", "2i", 0.4905, 0.3986, 0.3194], ["H", "2i", 0.0066, 0.3118, 0.4555], ["H", "2i", 0.0536, 0.7716, 0.9663], ["H", "2i", 0.1007, 0.4428, 0.6582], ["H", "2i", 0.1671, 0.9703, 0.3135], ["H", "2i", 0.3626, 0.9438, 0.411], ["H", "2i", 0.3724, 0.2047, 0.8952], ["H", "2i", 0.45, 0.8026, 0.9891], ["O", "2i", 0.0138, 0.1235, 0.6424], ["O", "2i", 0.0048, 0.6661, 1.0013], ["O", "2i", 0.0136, 0.4196, 0.3543], ["O", "2i", 0.2028, 0.9185, 0.8924], ["O", "2i", 0.265, 0.0258, 0.3038], ["O", "2i", 0.2647, 0.1659, 0.7242], ["O", "2i", 0.3504, 0.5496, 0.2019], ["O", "2i", 0.3734, 0.5848, 0.6158], ["O", "2i", 0.4047, 0.2528, 0.9886], ["O", "2i", 0.4776, 0.2223, 0.3648]], "relaxed_in": "r²SCAN+rVV10", "starting_structure": "a measured one from the Crystallography Open Database"}, "values": {"refractive_index_at_long_wavelengths": 1.6, "electronic_permittivity": 2.57, "refractive_index_at_589_nm": 1.62, "refractive_index_at_589_nm_by_polarisation": {"at 38° from c": 1.45, "at 37° from b": 1.67, "at 32° from a": 1.73}, "birefringence_at_long_wavelengths": 0.268, "birefringence_at_589_nm": 0.286, "abbe_number": 45, "onset_of_direct_absorption_at_1_per_μm_eV": 5.85, "onset_above_band_gap_eV": 0.25, "onset_of_direct_absorption_at_10_per_μm_eV": 6.6, "direct_absorption_at_589_nm_per_μm": 0, "efficiency_of_an_ideal_solar_cell_0.5_μm_thick_by_direct_absorption_percent": 0.0}, "measured": ["Measured on ScOH(NO3)2(H2O)3 (phase not stated): refractive index 1.464 (at 589 nm, least principal value).", "Measured on ScOH(NO3)2(H2O)3 (phase not stated): refractive index 1.601 (at 589 nm, greatest principal value).", "Measured on ScOH(NO3)2(H2O)3 (phase not stated): refractive index 1.564 (at 589 nm, middle principal value)."], "ground_state": {"method": "r²SCAN+rVV10", "program": "dft", "energy_above_hull_meV_per_atom": 0, "magnetic_order": "none"}, "notes_on_the_results": {"notes": ["Every transition is moved up by 1.50 eV, which makes the least direct gap 5.65 eV, as in HSE06. The band gap in HSE06 is 5.60 eV, and without phonons nothing is absorbed between the two.", "The transition across r²SCAN+rVV10's least direct gap, at the zone-boundary point k = (0.5, 0.5, 0), is weak: its Kane energy 2|p|²/m is 0.03 eV, as a mean over polarisations. The first transition at that point whose mean Kane energy is 1 eV or more lies 1.34 eV higher.", "Some polarisation reaches 1 per μm at 5.70 eV, and at 6.06 eV all of them do, a spread of 0.36 eV. The first polarisation lies at 32° from a and the last at 45° from c, 82° apart.", "Up to 13 eV, the mean ε₂, smoothed by 0.1 eV, has peaks of 4.9 at 7.1 eV, 2.3 at 8.1 eV and 2.0 at 10.4 eV.", "The remaining notes are on the crystal's structure and ground state.", "Its volume ends 6% smaller than in the measured structure from which it began. The calculation leaves out thermal and zero-point expansion."]}, "run_times": {"this_property": ["HSE06 single point with band energies (40 atoms, 18 k-points, bands at 8 k-points): 25 s on 16 vCPUs (AMD EPYC).", "r²SCAN+rVV10 single point with independent-particle optics (40 atoms, 48 k-points, 192 bands, k·p interpolation between the k-points): 31 s on 16 vCPUs (AMD EPYC).", "r²SCAN+rVV10 single point with independent-particle optics (40 atoms, 48 k-points, 1 k-point for the optics, 70 empty bands): 26 s on 16 vCPUs (AMD EPYC).", "Together these used 22 vCPU-minutes."]}}